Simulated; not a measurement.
{"formula": "BaP2O6", "space_group": "P2_12_12_1", "property": "orbital make-up of the electronic states", "method": {"name": "r²SCAN, with Löwdin's projections of the states", "program": "our DFT code", "known_error": "In our tests on 61 crystals, our DFT code and VASP agreed within 0.05 eV on a centre and 1 point on a share nine times in ten, but another choice of orbitals often changes a share by 10 to 60% of itself, and typically moves a centre by 0.1 eV, or by 0.3 for an early metal's d and 0.7 for a metal's p."}, "notes": ["Our DFT code projects the states on free atoms' orbitals, made orthogonal by Löwdin's method, and our own script averages over energy, so counts and shares are approximate.", "A shell's centre is the mean energy of the middle 80% of its filled states, over all its element's atoms, and its marks are the means around their 10% and 90% points. Its count includes its share of the bonds, so a formally empty shell has one too.", "What a shell has below the lowest energy that is counted, as in the 2s bands of N, O and F, is left out, so its count can be short.", "Energies are from the valence-band top, and states are counted down to −12 eV, or −17 for Ba 5p. A shell may have gaps between its marks, so its centre is a mean and needn't be a level. Weight in a distant band can pull a mark far out, and the centre too.", "The shares of the highest filled and the lowest empty state are means over any states that are degenerate with them. Those within 0.3 eV can differ, since a flatter band nearby can outweigh that state.", "The empty d shell of Ba is projected on for the shares, and not for the counts.", "The d shell of Ba is wide enough to take in part of the neighbours' states, so its weight in the filled states can be too high.", "These states are calculated without spin–orbit coupling, which would split Ba 5p.", "The remaining notes are on the crystal's structure and ground state.", "The gap in r²SCAN is typically 20 to 30% too narrow, by our tests."], "caution": "Some of these results are doubtful; see the notes after them.", "values": {"filled_shells": {"Ba 5p": {"electrons_per_atom": 6.0, "centre_eV": -9.87, "lower_mark_eV": -10.1, "upper_mark_eV": -8.7}, "P 3p": {"electrons_per_atom": 1.2, "centre_eV": -5.47, "lower_mark_eV": -10.0, "upper_mark_eV": -1.8}, "O 2p": {"electrons_per_atom": 5.1, "centre_eV": -2.75, "lower_mark_eV": -7.1, "upper_mark_eV": -0.5}}, "shares_within_0.3_eV_of_the_valence_band_top_percent": {"O 2p": 97, "P 3p": 1, "Ba 5d": 1, "the rest": 2}, "shares_within_0.3_eV_of_the_conduction_band_bottom_percent": {"O 2p": 5, "Ba 5d": 3, "the rest": 91}, "shares_of_the_highest_filled_state_percent": {"O 2p": 98, "P 3p": 1, "the rest": 1}, "shares_of_the_lowest_empty_state_percent": {"O 2p": 4, "Ba 5d": 2, "the rest": 94}}, "structure": {"cell": {"a": 4.511, "b": 8.35, "c": 13.434}, "sites": [["Ba", "4a", 0.0107, 0.0554, 0.124], ["P", "4a", 0.0368, 0.3234, 0.6536], ["P", "4a", 0.0412, 0.9711, 0.3952], ["O", "4a", -0.0003, 0.868, 0.7402], ["O", "4a", 0.0249, 0.882, 0.2994], ["O", "4a", 0.0309, 0.66, 0.8829], ["O", "4a", 0.0384, 0.3814, 0.0127], ["O", "4a", 0.1319, 0.6391, 0.1155], ["O", "4a", 0.1342, 0.9558, 0.9154]], "relaxed_in": "r²SCAN", "starting_structure": "a measured one from the Crystallography Open Database"}, "ground_state": {"method": "r²SCAN", "program": "our DFT code", "energy_above_hull_meV_per_atom": 0, "magnetic_order": "none"}, "notes_on_the_results": {"notes": ["The highest energy at which Ba 5p holds most of the states is −9.65 eV, with no empty range between that and the next filled states.", "The rest of the states lies in shells that aren't named, such as most elements' outer s, or in no orbital, as between the atoms. At the conduction-band bottom it is so large that the named shells are a poor description. Most metals' empty p shells aren't projected on, so their neighbours' counts and shares take in part of that weight."]}, "run_times": {"this_property": ["Our DFT code, r²SCAN single point with density of states, 2 runs (36 atoms, 54 k-points, 420-point k-mesh for the density of states): 2.2 min each on 16 vCPUs (AMD EPYC).", "Of these, the runs added for the analysis of the shells (methods run: r²SCAN) used 36 vCPU-minutes.", "Of these, the runs added for the analysis of the band edges (methods run: r²SCAN) used 35 vCPU-minutes.", "A calculation may also rest on runs that weren't added for it."]}}